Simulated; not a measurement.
{"formula": "FeNiPt", "space_group": "C2", "property": "electric field gradients and quadrupole couplings", "method": {"name": "r²SCAN", "program": "our DFT code", "known_error": "These runs use our DFT code's usual PAW data, as the ground state did."}, "notes": ["The gradients are for atoms at rest. Vzz is the tensor's principal value of largest size. A coupling is the size of eQVzz/h, for the isotope's tabulated quadrupole moment Q (Stone, IAEA, INDC(NDS)-0833, 2021). A site's number counts its element's sites in the structure's order.", "Spin–orbit coupling is left out, which can move the gradients at and beside Pt. In our tests it moved some heavy elements' by next to nothing, and Bi's in Bi₂Se₃ by over half.", "The gradients are those of the magnetic state, whose order, uneven filling of the orbitals or slight distortion can give a site a gradient or an asymmetry that the structure's symmetry forbids. Where it makes a site's atoms differ, the largest is given. An NQR line leaves out the hyperfine field of that order, which would split it.", "The remaining notes are on the crystal's structure and ground state.", "r²SCAN puts the magnetic metals Cr, Fe and Co too low in energy beside many of their compounds, so one that has been made can seem unstable, most of all where that element is among its competing phases.", "r²SCAN can give a metal moments that are too large, or that the real one lacks, and can choose the wrong order."], "caution": "Some of these results are doubtful; see the notes after them.", "values": {"sites": {"Fe1": {"Vzz_1e21_V_per_m2": 2.28, "asymmetry": 0.72}, "Fe2": {"Vzz_1e21_V_per_m2": 1.41, "asymmetry": 0.37}, "Ni1": {"Vzz_1e21_V_per_m2": 3.37, "asymmetry": 0.46, "isotope": "61Ni", "quadrupole_coupling_size_MHz": 13.2, "highest_NQR_line_MHz": 6.82}, "Ni2": {"Vzz_1e21_V_per_m2": 3.92, "asymmetry": 0.5, "isotope": "61Ni", "quadrupole_coupling_size_MHz": 15.4, "highest_NQR_line_MHz": 8.0}, "Pt1": {"Vzz_1e21_V_per_m2": 3.57, "asymmetry": 0.5, "Vzz_axis": "towards a neighbouring Fe"}, "Pt2": {"Vzz_1e21_V_per_m2": -2.83, "asymmetry": 0.92, "Vzz_axis": "at 41° to its shortest bond (to Fe)"}}}, "structure": {"cell": {"a": 4.554, "b": 7.839, "c": 4.605, "beta": 110.73}, "sites": [["Fe", "2a", 0, 0, 0], ["Fe", "2b", 0, 0.1878, 0.5], ["Ni", "2a", 0, 0.3322, 0], ["Ni", "2b", 0, 0.5105, 0.5], ["Pt", "2a", 0, 0.662, 0], ["Pt", "2b", 0, 0.8528, 0.5]], "relaxed_in": "r²SCAN", "starting_structure": "a calculated one from the Alexandria database"}, "ground_state": {"method": "r²SCAN", "program": "our DFT code", "energy_above_hull_meV_per_atom": 53, "magnetic_order": "ferromagnetic"}, "notes_on_the_results": {"notes": ["By Löwdin's projections in our DFT code, Pt1's d orbitals hold 9.08 electrons, and dxy + dx²−y² − (dxz + dyz)/2 − dz² is +0.02, with z along the axis of Vzz; Pt2's d orbitals hold 9.07 electrons, and dxy + dx²−y² − (dxz + dyz)/2 − dz² is 0.00, with z along the axis of Vzz. These counts move charge from anions to cations, so they compare only between sites with like neighbours, and to about 0.03 electron. A positive imbalance makes Vzz more positive, but uneven p orbitals, which aren't counted, often outweigh it.", "The gradient at Pt1 and Pt2 is what is left of large parts that cancel.", "The gradient at Ni1 and Ni2 is less sure than the known error says. In our repeats of gradients over 0.3 × 10²¹ V/m² that passed our other checks, our DFT code's and VASP's sizes differed by over a quarter at 17 of 48 sites of Ni, against 4% of the sites of most other elements.", "At Fe1, Fe2, Ni1 and Ni2, a coarser mesh of k-points may change the gradient by up to a quarter, or by 0.04 × 10²¹ V/m² where it is small.", "We haven't compared a gradient at Pt1 and Pt2 with measurement, so the known error doesn't cover it.", "Where the asymmetry is near 1, Vzz's sign and axis say little."]}, "run_times": {"this_property": ["Our DFT code, r²SCAN single point with electric field gradients (6 atoms, 5,508 k-points, spin-polarised): 4.8 min on 16 vCPUs (Intel Xeon).", "Our DFT code, r²SCAN single point with electric field gradients on a coarser k-mesh as a check (6 atoms, 2,304 k-points, spin-polarised): 2.0 min on 16 vCPUs (Intel Xeon).", "Our DFT code, r²SCAN single point (6 atoms, 11×11×11 k-mesh, spin-polarised): 73 s on 16 vCPUs (AMD EPYC).", "Together these used 2.1 vCPU-hours."]}}